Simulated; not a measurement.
{"property": "binding energies and charge levels of a defect pair", "host": "zinc-blende GaAs", "formula": "GaAs", "space_group": "F-43m", "defect": "B on a site of Ga next to Be on a site of Ga", "symbol": "B_Ga–Be_Ga", "method": "The defects' values and the gaps are calculated by DFT, and not measured. The main ones are the hybrid HSE06's, with r²SCAN's beside them where those were obtained. The program is the DFT code, a plane-wave PAW code, at 420 eV, with one mean-value k-point in each supercell. In every functional the cell is held at r²SCAN's lattice, and the host's sites and the distances between them are r²SCAN's. At each charge r²SCAN relaxed many starts in the small cell (sites, bonds made or broken, spins and random moves), and the best of those in the main cell. HSE06 then relaxed the best few at the charges that might be stable, with further starts where a carrier might settle on one atom. In the main cell the lowest states' energies add r²SCAN's change from that k-point to a 2×2×2 mesh. Charged cells have Kumagai and Oba's correction (Phys. Rev. B 89, 195205), by our own code, with the static permittivity. Band edges are the perfect crystal's in the same functional, a hybrid's from a coarse mesh plus r²SCAN's change to a fine one, and they aren't shifted to the measured gap. As a check of the size, r²SCAN's lowest structures were relaxed again in the large cell. There is no spin–orbit coupling, dispersion term or vibrational energy. Each run's spin is collinear and fixed. Open shells with no net spin were tried only on dangling bonds in a covalent crystal, or where some moments had turned over by themselves. Holes on separate anions were mostly tried only with parallel spins, so their net spin is undecided.", "known_error": "Against 60 measured levels of pairs, most of them in Si and none a deep one in an oxide, this method's HSE06 missed by 0.09 eV on average and by at most 0.42, so close levels or spins may be in the wrong order, and 14 of the 60 came out metastable or at or beyond a band's edge. Against 18 measured binding energies HSE06 missed by 0.21 eV on average and by at most 0.74, nearly always binding too strongly. Other functionals' values weren't checked against measurements. Levels in wide-gap oxides and nitrides are probably less sure, since they move with the share of exact exchange. The large cell moved about 95% of r²SCAN's levels and bindings by 0.09 eV or less, though it tends to move a layered host's further. Searching 61 defects again, with three times the random moves, found a lower state in HSE06 for 5 of them, by 0.2 to 0.5 eV, and at 7 of 183 stable charges.", "definitions": "The two parts are nearest neighbours of their kinds of site, and an interstitial lies beside its partner or on an atom beside it. A binding energy is the separate parts' energy less the pair's, so it's positive where they attract. At a fixed charge the parts share it in the cheapest way that their counted states allow, which may leave a hole (h⁺) or an electron (e⁻) to the crystal. At a given Fermi level each has its own stable charge, and electrons come and go at that level. A neutral defect is the lowest of its neutral state and its charged ones with their carriers given to the crystal, at the band's edge or self-trapped. Each charge has the lowest sites, shape and spin that were found for it, so a level may join states on unlike sites. Levels are thermodynamic. Stable charges, structures and unlabelled values are HSE06's. A level at or just beyond an edge is of a localised state, and may lie inside the real gap, above all where HSE06's is too narrow. Another functional's values are for the same charges, from its own valence band, and may lie outside its own gap. They're left out where no such state was obtained in it, or its lowest isn't counted. A state isn't counted if a carrier has over 30% of its weight spread on the far half of the atoms, so shallow, hydrogen-like levels are missing, and such a donor or acceptor shows as charged across the gap. Nor is one in which the host breaks down at an extreme charge, by joining its anions with more holes than the parts bring or by further atoms leaving their sites, though most that have a milder charge's shape do count, as do most pairs with v_O at +2. Such states weren't searched in full. A state's energy is its cell's less the perfect cell's, with its electrons exchanged at the valence band's top and no reservoir for its atoms. Its nearest atoms are in Å from its middle. An atom's moment is the spin in its share of the cell, which can be a neighbour's dangling bond's. A small v is a vacancy.", "notes_with_values_in_HSE06_unless_they_name_another_method": [], "band_gap_eV": {"HSE06": 1.35, "r2SCAN": 0.96}, "binding_energies": {"at_fixed_charge": [{"reaction": "B_Ga(0) + Be_Ga(-1) → B_Ga–Be_Ga(-1)", "binding_eV": {"HSE06": -0.05, "r2SCAN": -0.04, "r2SCAN_in_the_large_cell": -0.04}}], "by_fermi_level_in_HSE06": [{"fermi_level": "the valence band's top", "reaction": "B_Ga(0) + Be_Ga(-1) → B_Ga–Be_Ga(-1)", "binding_eV": {"HSE06": -0.05}}, {"fermi_level": "mid-gap", "reaction": "B_Ga(0) + Be_Ga(-1) → B_Ga–Be_Ga(-1)", "binding_eV": {"HSE06": -0.05}}, {"fermi_level": "the conduction band's bottom", "reaction": "B_Ga(0) + Be_Ga(-1) → B_Ga–Be_Ga(-1)", "binding_eV": {"HSE06": -0.05}}], "between_neutral_defects_in_HSE06": {"binding_eV": {"HSE06": -0.05}, "with_their_carriers_in_the_crystal": ["B_Ga–Be_Ga(-1)", "Be_Ga(-1)"]}, "further_apart_in_r2SCAN": {"charge": -1, "about": "Some pairings beyond nearest neighbours, on the nearest pair's kinds of site, each relaxed once at its spin, with no search. A negative energy means that it's bound more strongly.", "pairings": [{"sites_apart_Å": 5.67, "energy_above_the_nearest_pair_eV": {"r2SCAN": -0.05}}]}}, "stable_charges_in_HSE06": [-1], "charge_transition_levels": [], "parts_alone": {"B_Ga": {"stable_charges_in_HSE06": [0], "charge_transition_levels": []}, "Be_Ga": {"stable_charges_in_HSE06": [-1], "charge_transition_levels": []}}, "states": [{"method": "HSE06, with r²SCAN's change to the finer mesh in its energy", "charge": -1, "stable_for_fermi_levels_eV": [0.0, 1.35], "net_spin_μB": 0, "structure": "One B lies on a 4-fold site of Ga, with 4 As at 2.16 to 2.17 Å. One Be lies on a 4-fold site of Ga, with 4 As at 2.27 to 2.34 Å. Those two atoms are 3.87 Å apart.", "energy_eV": {"HSE06": 7320.723}, "of_which_Kumagai_Oba_correction_eV": 0.145, "nearest_atoms": ["B 1.37 1.37 0.01", "Be -1.37 -1.37 -0.01", "As 0.06 0.07 1.15", "As 2.63 0.14 -1.25", "As 0.14 2.63 -1.25", "As 2.62 2.63 1.25", "As -0.12 -2.75 -1.32", "As -2.75 -0.12 -1.32", "As -2.72 -2.71 1.31"]}], "search": {"charges_tried": [-3, -2, -1, 0, 1], "r2SCAN_relaxations_in_the_small_cell": 265, "r2SCAN_relaxations_in_the_main_cell": 11, "HSE06_relaxations": 1}, "host_crystal": {"lattice": "relaxed in r²SCAN", "primitive_cell_Å": ["2.8335 -2.8335 0.0000", "-2.8335 0.0000 -2.8333", "2.8335 2.8335 0.0000"], "atoms_Å": ["Ga 0.0000 0.0000 0.0000", "As 1.4167 -1.4167 -1.4167"], "static_permittivity_in_r2SCAN_xx_yy_zz": [13.6, 13.6, 13.6], "supercells": {"small": {"atoms": 64, "nearest_image_Å": 11.3}, "main": {"atoms": 216, "nearest_image_Å": 17.0, "matrix": [[3, 6, 3], [3, 0, 3], [3, 0, -3]], "k_point": [0.23, -0.23, -0.25]}, "large": {"atoms": 440, "nearest_image_Å": 23.7}}}, "run_times": ["search of many r²SCAN relaxations, four at a time, in the small cell, 8 runs (64 atoms): 811 to 4,203 s each on 16 vCPUs (AMD EPYC, Intel Xeon).", "r²SCAN relaxation, in the main cell: 72 s on 32 vCPUs (AMD EPYC).", "r²SCAN relaxation, in the main cell, 12 runs: 7 to 19 s each on one H100.", "HSE06 band edges, in the primitive cell (2 atoms): 15 s on 32 vCPUs (AMD EPYC).", "r²SCAN band edges, in the primitive cell, 2 runs (2 atoms): 6 to 25 s each on 32 vCPUs (AMD EPYC).", "HSE06 relaxation, in the main cell, 2 runs: 16 to 20 s each on one H100.", "r²SCAN single point, in the main cell on 2×2×2 k-points: 273 s on 32 vCPUs (AMD EPYC).", "r²SCAN single point, in the main cell on 2×2×2 k-points, 6 runs: 11 s each on one H100.", "r²SCAN single point, in the main cell: 5 s on one H100.", "r²SCAN relaxation, in the large cell, 2 runs: 14 to 18 s each on one H100."]}